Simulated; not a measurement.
{"series": "Wet etching by water, with 2 further water molecules: Si–SiH₃, with H or OH on the centre", "what_changes": "the number of OH groups on the centre", "about": "These values are gathered from the members' own records, and the series may have further members that aren't given here. A pair of members is compared in the methods that have both. The methods disagree on it if two put it in opposite orders, each by more than any stated margin, and it's otherwise too close to tell if one is within that margin. Signs are counted likewise. A percentage is null where the mean size is within the margin. Agreement between methods doesn't show that they're right.", "quantities": [{"quantity": "the free-energy barrier at 25 °C, in kJ/mol, as the largest rise from the separate reactants, their complex or an intermediate", "methods_and_checks": ["Each cluster is a free molecule, whose name gives the bond that breaks after a dash, or as atoms 1 and 2 of its SMILES, and one step's rate isn't a film's etch rate. The functionals' values are def2-TZVPD single points by PySCF 2.15.1, in SMD water unless another continuum is named, on B3LYP-D4's structures, which a learned potential proposed, and with B3LYP-D4's vibrations. Any CCSD(T) is Psi4 1.11's DLPNO, with MP2's correction to the basis limit and ωB97M-V's solvation. The separate reactants are the cluster alone, and the etchant with its waters, each at 1 mol/L but for water, which is pure. Every method's barrier is along the path whose top is the lowest found by ωB97M-V, though it may start from a minimum beside that path, and every method's highest free energy is on that same path, which needn't be the lowest by the other methods. These calculations missed their check against measurements. ωB97M-V's barriers are 13 kJ/mol (17%) off on average for molecules in water, and order 49 of 53 clearly different pairs rightly, but its differences are about as far off as the measured ones are large. Against films' etch rates it's 27 kJ/mol (30%) off for Si, Ge and their compounds, and 44 (54%) too low for metals' oxides. It orders only 24 of 35 clear pairs of films rightly, and wrongly makes nitride faster than silica in dilute HF, and Ge slower than Si in H₂O₂."], "members": [{"member": "SiH₃–SiH₃", "note": "Direct.", "ωB97M-V": 145.6, "PBE0-D3(BJ)": 141.5, "r²SCAN-D4": 138.5, "LC-ωPBE-D3(BJ)": 160.6, "CCSD(T)": 160.6, "ωB97M-V in C-PCM": 155.6}, {"member": "Si(OH)₃–SiH₃", "note": "Associative. Its record lists a doubt.", "ωB97M-V": 95.9, "PBE0-D3(BJ)": 94.1, "r²SCAN-D4": 88.0, "LC-ωPBE-D3(BJ)": 111.1, "CCSD(T)": 110.3, "ωB97M-V in C-PCM": 102.8}], "agreement": {"margin": 4.0, "all methods": {"on_each_member's_sign": {"agree": 2, "disagree": 0}, "on_each_pair's_order": {"agree": 1, "disagree": 0}}, "PBE0-D3(BJ) against ωB97M-V": {"on_each_member's_sign": {"agree": 2, "disagree": 0}, "on_each_pair's_order": {"agree": 1, "disagree": 0}, "mean_difference": -2.95, "mean_absolute_difference_as_percent_of_the_mean_size": 2.4, "mean_absolute_difference_in_changes_between_members_as_percent_of_their_mean_size": 4.6}, "r²SCAN-D4 against ωB97M-V": {"on_each_member's_sign": {"agree": 2, "disagree": 0}, "on_each_pair's_order": {"agree": 1, "disagree": 0}, "mean_difference": -7.5, "mean_absolute_difference_as_percent_of_the_mean_size": 6.2, "mean_absolute_difference_in_changes_between_members_as_percent_of_their_mean_size": 1.6}, "LC-ωPBE-D3(BJ) against ωB97M-V": {"on_each_member's_sign": {"agree": 2, "disagree": 0}, "on_each_pair's_order": {"agree": 1, "disagree": 0}, "mean_difference": 15.1, "mean_absolute_difference_as_percent_of_the_mean_size": 12.5, "mean_absolute_difference_in_changes_between_members_as_percent_of_their_mean_size": 0.4}, "CCSD(T) against ωB97M-V": {"on_each_member's_sign": {"agree": 2, "disagree": 0}, "on_each_pair's_order": {"agree": 1, "disagree": 0}, "mean_difference": 14.7, "mean_absolute_difference_as_percent_of_the_mean_size": 12.2, "mean_absolute_difference_in_changes_between_members_as_percent_of_their_mean_size": 1.2}, "ωB97M-V in C-PCM against ωB97M-V": {"on_each_member's_sign": {"agree": 2, "disagree": 0}, "on_each_pair's_order": {"agree": 1, "disagree": 0}, "mean_difference": 8.45, "mean_absolute_difference_as_percent_of_the_mean_size": 7.0, "mean_absolute_difference_in_changes_between_members_as_percent_of_their_mean_size": 6.2}}}, {"quantity": "the path's highest free energy above the separate reactants at 25 °C, in kJ/mol", "methods_and_checks": ["Each cluster is a free molecule, whose name gives the bond that breaks after a dash, or as atoms 1 and 2 of its SMILES, and one step's rate isn't a film's etch rate. The functionals' values are def2-TZVPD single points by PySCF 2.15.1, in SMD water unless another continuum is named, on B3LYP-D4's structures, which a learned potential proposed, and with B3LYP-D4's vibrations. Any CCSD(T) is Psi4 1.11's DLPNO, with MP2's correction to the basis limit and ωB97M-V's solvation. The separate reactants are the cluster alone, and the etchant with its waters, each at 1 mol/L but for water, which is pure. Every method's barrier is along the path whose top is the lowest found by ωB97M-V, though it may start from a minimum beside that path, and every method's highest free energy is on that same path, which needn't be the lowest by the other methods. These calculations missed their check against measurements. ωB97M-V's barriers are 13 kJ/mol (17%) off on average for molecules in water, and order 49 of 53 clearly different pairs rightly, but its differences are about as far off as the measured ones are large. Against films' etch rates it's 27 kJ/mol (30%) off for Si, Ge and their compounds, and 44 (54%) too low for metals' oxides. It orders only 24 of 35 clear pairs of films rightly, and wrongly makes nitride faster than silica in dilute HF, and Ge slower than Si in H₂O₂."], "members": [{"member": "SiH₃–SiH₃", "ωB97M-V": 145.6, "PBE0-D3(BJ)": 141.5, "r²SCAN-D4": 138.5, "LC-ωPBE-D3(BJ)": 160.6, "CCSD(T)": 160.6, "ωB97M-V in C-PCM": 155.6}, {"member": "Si(OH)₃–SiH₃", "ωB97M-V": 95.9, "PBE0-D3(BJ)": 94.1, "r²SCAN-D4": 88.0, "LC-ωPBE-D3(BJ)": 111.1, "CCSD(T)": 110.3, "ωB97M-V in C-PCM": 102.8}], "agreement": {"margin": 4.0, "all methods": {"on_each_member's_sign": {"agree": 2, "disagree": 0}, "on_each_pair's_order": {"agree": 1, "disagree": 0}}, "PBE0-D3(BJ) against ωB97M-V": {"on_each_member's_sign": {"agree": 2, "disagree": 0}, "on_each_pair's_order": {"agree": 1, "disagree": 0}, "mean_difference": -2.95, "mean_absolute_difference_as_percent_of_the_mean_size": 2.4, "mean_absolute_difference_in_changes_between_members_as_percent_of_their_mean_size": 4.6}, "r²SCAN-D4 against ωB97M-V": {"on_each_member's_sign": {"agree": 2, "disagree": 0}, "on_each_pair's_order": {"agree": 1, "disagree": 0}, "mean_difference": -7.5, "mean_absolute_difference_as_percent_of_the_mean_size": 6.2, "mean_absolute_difference_in_changes_between_members_as_percent_of_their_mean_size": 1.6}, "LC-ωPBE-D3(BJ) against ωB97M-V": {"on_each_member's_sign": {"agree": 2, "disagree": 0}, "on_each_pair's_order": {"agree": 1, "disagree": 0}, "mean_difference": 15.1, "mean_absolute_difference_as_percent_of_the_mean_size": 12.5, "mean_absolute_difference_in_changes_between_members_as_percent_of_their_mean_size": 0.4}, "CCSD(T) against ωB97M-V": {"on_each_member's_sign": {"agree": 2, "disagree": 0}, "on_each_pair's_order": {"agree": 1, "disagree": 0}, "mean_difference": 14.7, "mean_absolute_difference_as_percent_of_the_mean_size": 12.2, "mean_absolute_difference_in_changes_between_members_as_percent_of_their_mean_size": 1.2}, "ωB97M-V in C-PCM against ωB97M-V": {"on_each_member's_sign": {"agree": 2, "disagree": 0}, "on_each_pair's_order": {"agree": 1, "disagree": 0}, "mean_difference": 8.45, "mean_absolute_difference_as_percent_of_the_mean_size": 7.0, "mean_absolute_difference_in_changes_between_members_as_percent_of_their_mean_size": 6.2}}}, {"quantity": "the free energy of the whole reaction with the neutral reagent, between separate molecules with no explicit water at 25 °C, in kJ/mol", "methods_and_checks": ["Each cluster is a free molecule, whose name gives the bond that breaks after a dash, or as atoms 1 and 2 of its SMILES, and one step's rate isn't a film's etch rate. The functionals' values are def2-TZVPD single points by PySCF 2.15.1, in SMD water unless another continuum is named, on B3LYP-D4's structures, which a learned potential proposed, and with B3LYP-D4's vibrations. Any CCSD(T) is Psi4 1.11's DLPNO, with MP2's correction to the basis limit and ωB97M-V's solvation. The separate reactants are the cluster alone, and the etchant with its waters, each at 1 mol/L but for water, which is pure.", "Against eight measured equilibria, ωB97M-V's net reactions are 28 kJ/mol (109%) too favourable for the four in which HF replaces a borate's OH, and 6 (47%) off on average for the rest."], "members": [{"member": "SiH₃–SiH₃", "ωB97M-V": -83.8, "PBE0-D3(BJ)": -62.8, "r²SCAN-D4": -75.6, "LC-ωPBE-D3(BJ)": -70.0, "CCSD(T)": -78.4, "ωB97M-V in C-PCM": -87.9}, {"member": "Si(OH)₃–SiH₃", "ωB97M-V": -129.6, "PBE0-D3(BJ)": -109.9, "r²SCAN-D4": -124.5, "LC-ωPBE-D3(BJ)": -115.9, "CCSD(T)": -125.7, "ωB97M-V in C-PCM": -133.7}], "agreement": {"margin": 4.0, "all methods": {"on_each_member's_sign": {"agree": 2, "disagree": 0}, "on_each_pair's_order": {"agree": 1, "disagree": 0}}, "PBE0-D3(BJ) against ωB97M-V": {"on_each_member's_sign": {"agree": 2, "disagree": 0}, "on_each_pair's_order": {"agree": 1, "disagree": 0}, "mean_difference": 20.3, "mean_absolute_difference_as_percent_of_the_mean_size": 19.1, "mean_absolute_difference_in_changes_between_members_as_percent_of_their_mean_size": 2.8}, "r²SCAN-D4 against ωB97M-V": {"on_each_member's_sign": {"agree": 2, "disagree": 0}, "on_each_pair's_order": {"agree": 1, "disagree": 0}, "mean_difference": 6.65, "mean_absolute_difference_as_percent_of_the_mean_size": 6.2, "mean_absolute_difference_in_changes_between_members_as_percent_of_their_mean_size": 6.8}, "LC-ωPBE-D3(BJ) against ωB97M-V": {"on_each_member's_sign": {"agree": 2, "disagree": 0}, "on_each_pair's_order": {"agree": 1, "disagree": 0}, "mean_difference": 13.7, "mean_absolute_difference_as_percent_of_the_mean_size": 12.9, "mean_absolute_difference_in_changes_between_members_as_percent_of_their_mean_size": 0.2}, "CCSD(T) against ωB97M-V": {"on_each_member's_sign": {"agree": 2, "disagree": 0}, "on_each_pair's_order": {"agree": 1, "disagree": 0}, "mean_difference": 4.65, "mean_absolute_difference_as_percent_of_the_mean_size": 4.4, "mean_absolute_difference_in_changes_between_members_as_percent_of_their_mean_size": 3.3}, "ωB97M-V in C-PCM against ωB97M-V": {"on_each_member's_sign": {"agree": 2, "disagree": 0}, "on_each_pair's_order": {"agree": 1, "disagree": 0}, "mean_difference": -4.1, "mean_absolute_difference_as_percent_of_the_mean_size": 3.8, "mean_absolute_difference_in_changes_between_members_as_percent_of_their_mean_size": 0.0}}}]}